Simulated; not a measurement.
{"material": "amorphous SiO₂/largely crystalline HfO₂ with an oxide layer of 50% La and 50% Tm", "family": "dipole layers between amorphous silica and largely crystalline hafnia", "design": {"dopant": "La", "codopant": "Tm", "share": 50}, "added_cations_1e14_per_cm2": {"La": 3.63, "Tm": 3.63}, "method": "Learned potentials made this structure. NEP89 quenched the two films, and PET-MAD relaxed them, and then, with every mass set to 25 u, melted the middle of the stack at 5000 K, held it at 3200 K for 4.5 ps, cooled it to 1400 K in 9 ps and then to 100 K, and relaxed it. r²SCAN in our DFT code at 500 eV (PAW, Γ point, dipole correction) then relaxed it for up to 12 steps, towards 0.12 eV/Å. Atoms tagged 0 stayed where the potentials put them, and those tagged 2 moved as one body. The undoped stacks' and crystalline oxides' values were calculated beforehand in our DFT code, with the same PAW files. A threshold shift is the vacuum step of a blank, which is the same stack with a layer of HfO₂, less this stack's. The learned potential is poor for open 4f shells, so it melted Lu in place of Tm, and only the DFT relaxation tells the two apart. There Tm is trivalent, with its 4f electrons held in the core, so their levels are left out of the gap.", "check_against_measurements": "This method missed its check: for six elements, differences between mean shifts were 0.32 V off, where 0.25 was allowed and predicting no change gives 0.44. That supports a large change's direction, and not its size. The other quantities are unchecked. No measured shift was compared for Tm.", "limits": "There is no silicon channel, gate metal or fixed charge, and the layer was put at the interface by hand. The potentials have no explicit long-range electrostatics. PET-MAD's energies favour large dipoles more than r²SCAN's do, so it probably exaggerates differences between layers. The slab's free faces can set its gap. The melt's height is fixed by an assumed volume for each oxide, which the added thickness mostly repeats.", "note": "This is one small glass. Its step scatters from glass to glass by 0.6 to 1.2 V, depending on the layer, so only the mean of many is a prediction. A state's shares are as our DFT code divides it among the atoms, and another division would give other shares.", "caution": "Some of these results are doubtful; see the notes after them.", "zero_of_the_shifts": "The blank only adds HfO₂ to HfO₂, which should shift nothing, yet its vacuum step lies 0.26 ± 0.05 V from that of the stack with no layer, for an unknown cause. So the zero of these shifts is unsure by about that much, and those from the blank were mostly more negative than the measured ones.", "threshold_shift_of_all_cells_V": {"mean": -0.441, "standard_error": 0.075, "cells": 128, "mean_from_the_stack_with_no_layer": -0.177}, "r2SCAN": {"vacuum_step_hafnia_less_silica_eV": -0.444, "slab_gap_eV": 4.072, "highest_filled_state_shares": {"O": 0.95, "Si": 0.0, "Hf": 0.04, "Tm": 0.0, "La": 0.0}, "lowest_empty_state_shares": {"O": 0.16, "Si": 0.0, "Hf": 0.12, "Tm": 0.01, "La": 0.71}, "threshold_shift_V": -1.385, "largest_force_left_eV_per_angstrom": 0.158, "dopants": {"La": {"effective_coordination_number": 5.42, "oxygen_bond_angstrom": 2.46, "share_of_its_oxygens_on_Si": 0.27, "share_of_its_oxygens_on_Hf": 0.91}, "Tm": {"effective_coordination_number": 5.25, "oxygen_bond_angstrom": 2.217, "share_of_its_oxygens_on_Si": 0.71, "share_of_its_oxygens_on_Hf": 0.53}}, "Si_O_Si_bridges": 39, "oxygens_on_one_Si": 18, "O_O_bonds": 0}, "structure_from_the_learned_potentials": {"cell_angstrom": [10.5, 10.5, 29.0], "elements": "O O Si O O Si O O O O Si Si O Si O O Si Si Si O Si O O O Si Si O O O O Si Si O O O O Si O O O O O Si O Si Si O Si O O O O Si O O O O O O O O Si O Si Si Si O O Si O O O O O Hf O O O O O O Hf Hf Hf Hf O Hf Hf O O O O O O O Hf O Hf O O O O O O Hf O Hf Hf O O Hf O Hf O O O O O Hf Hf Hf O O Hf O O O Hf O O O Hf Hf O O Hf O O O O Hf Hf O O O Tm O La La O La O O O O O Tm O O Tm O O La Tm", "tags": "10011100110111100111001010010100011010000001010000110001011001111111010121122121211112211111222221211221122211222122111111112222111221221211222211111111111111111111", "positions_angstrom": [[2.442, 3.825, 12.01], [4.109, 6.675, 7.248], [1.584, 4.051, 7.771], [9.528, 9.537, 12.089], [1.128, 2.379, 13.824], [2.616, 4.842, 10.752], [2.352, 7.379, 5.495], [8.678, 5.124, 7.388], [4.021, 1.469, 10.348], [8.643, 3.526, 9.458], [1.629, 8.667, 6.216], [10.303, 1.904, 14.648], [1.018, 8.042, 12.743], [1.82, 9.321, 9.198], [6.55, 1.221, 13.804], [1.655, 8.47, 7.842], [7.398, 9.168, 8.304], [3.963, 8.479, 14.609], [6.634, 8.528, 11.082], [5.543, 7.372, 10.597], [3.836, 0.393, 6.073], [2.869, 3.189, 7.303], [3.679, 7.793, 13.135], [0.127, 3.354, 7.607], [2.272, 7.042, 12.751], [7.943, 5.652, 6.024], [7.91, 9.407, 5.204], [0.75, 8.765, 10.235], [6.96, 10.434, 7.384], [3.424, 9.394, 9.565], [5.672, 6.67, 7.668], [6.789, 10.482, 5.764], [5.194, 10.15, 5.523], [1.756, 0.525, 9.13], [2.517, 8.355, 15.384], [5.534, 3.272, 6.43], [0.582, 9.289, 11.779], [0.074, 8.82, 5.728], [6.182, 8.06, 8.364], [6.534, 6.389, 6.337], [7.602, 4.289, 5.152], [2.514, 9.981, 5.821], [3.943, 3.288, 6.074], [4.566, 9.994, 14.528], [9.007, 8.393, 5.93], [6.082, 0.084, 14.817], [3.984, 0.674, 7.679], [2.973, 6.073, 6.242], [8.116, 2.613, 7.055], [3.692, 1.853, 5.319], [2.245, 6.329, 11.292], [1.771, 4.278, 9.446], [9.042, 3.619, 7.903], [3.614, 4.779, 5.42], [7.008, 1.477, 5.119], [6.476, 5.208, 11.393], [8.846, 6.849, 5.377], [9.98, 2.542, 11.455], [8.953, 4.989, 11.714], [8.65, 8.45, 7.528], [5.913, 5.393, 8.636], [3.454, 0.518, 9.201], [7.347, 2.75, 11.731], [8.709, 3.416, 11.085], [5.525, 5.775, 10.223], [7.672, 5.888, 12.264], [0.122, 1.991, 16.284], [4.156, 4.968, 10.342], [7.038, 2.917, 5.889], [7.59, 9.253, 9.905], [1.665, 5.462, 6.993], [6.026, 9.795, 11.826], [0.404, 5.927, 23.875], [4.347, 0.804, 18.304], [2.991, 4.338, 19.744], [8.044, 7.668, 21.866], [5.324, 0.672, 22.061], [7.113, 9.356, 14.803], [8.088, 2.416, 23.82], [1.582, 4.311, 15.759], [0.398, 2.427, 23.88], [2.648, 6.452, 16.088], [2.889, 7.625, 19.744], [0.012, 5.751, 18.562], [3.055, 3.744, 14.233], [0.397, 9.429, 23.881], [6.796, 4.167, 23.448], [7.823, 7.553, 19.518], [9.026, 2.387, 20.254], [6.092, 0.711, 16.333], [6.859, 2.584, 18.648], [6.793, 5.71, 19.366], [8.044, 4.165, 21.862], [8.088, 9.413, 23.826], [5.323, 4.172, 22.058], [1.546, 7.678, 23.452], [0.074, 0.675, 22.064], [2.923, 0.54, 19.7], [2.794, 7.684, 21.865], [8.788, 0.607, 17.887], [1.597, 1.162, 18.36], [8.044, 0.664, 21.868], [5.323, 7.676, 22.059], [6.875, 7.618, 17.71], [5.148, 2.366, 17.314], [0.071, 7.677, 22.065], [4.208, 2.423, 22.347], [6.794, 7.668, 23.45], [4.045, 5.115, 15.335], [1.731, 9.212, 19.263], [1.544, 0.677, 23.455], [8.093, 5.912, 23.821], [9.459, 2.422, 22.349], [9.386, 9.613, 20.149], [5.647, 2.421, 23.875], [2.84, 9.429, 23.825], [9.051, 4.31, 17.95], [3.605, 2.451, 20.265], [7.945, 4.104, 19.735], [8.871, 9.206, 13.914], [1.806, 2.74, 17.054], [1.535, 6.13, 19.804], [0.77, 6.481, 16.812], [8.078, 0.537, 19.749], [2.795, 4.175, 21.861], [2.845, 5.927, 23.816], [2.842, 2.43, 23.823], [9.461, 5.921, 22.348], [4.076, 9.327, 20.177], [9.014, 2.97, 14.685], [6.824, 9.444, 19.53], [9.457, 9.424, 22.352], [6.793, 0.667, 23.452], [3.558, 7.068, 17.85], [5.651, 5.921, 23.872], [4.212, 5.924, 22.343], [9.229, 5.754, 20.22], [0.073, 4.172, 22.064], [4.084, 5.944, 20.267], [1.364, 4.004, 18.547], [1.549, 4.175, 23.45], [4.207, 9.425, 22.35], [5.646, 9.42, 23.878], [2.794, 0.681, 21.868], [4.158, 3.98, 18.079], [6.78, 3.39, 13.947], [1.547, 0.02, 12.055], [5.35, 9.235, 17.679], [10.121, 5.535, 14.712], [3.483, 2.414, 15.93], [0.068, 9.597, 17.809], [9.785, 0.363, 14.555], [7.634, 7.536, 12.066], [4.896, 7.622, 15.626], [9.483, 7.54, 18.41], [4.717, 3.03, 13.317], [8.43, 2.489, 16.924], [1.946, 5.924, 13.91], [7.588, 5.462, 13.823], [5.628, 1.4, 11.825], [6.528, 3.466, 16.128], [9.567, 7.645, 14.771], [5.787, 5.763, 17.022], [1.401, 1.977, 11.523]]}, "structure_after_r2SCAN": {"cell_angstrom": [10.5, 10.5, 29.0], "elements": "O O Si O O Si O O O O Si Si O Si O O Si Si Si O Si O O O Si Si O O O O Si Si O O O O Si O O O O O Si O Si Si O Si O O O O Si O O O O O O O O Si O Si Si Si O O Si O O O O O Hf O O O O O O Hf Hf Hf Hf O Hf Hf O O O O O O O Hf O Hf O O O O O O Hf O Hf Hf O O Hf O Hf O O O O O Hf Hf Hf O O Hf O O O Hf O O O Hf Hf O O Hf O O O O Hf Hf O O O Tm O La La O La O O O O O Tm O O Tm O O La Tm", "tags": "10011100110111100111001010010100011010000001010000110001011001111111010121122121211112211111222221211221122211222122111111112222111221221211222211111111111111111111", "positions_angstrom": [[2.486, 3.7, 11.982], [4.109, 6.675, 7.248], [1.584, 4.051, 7.771], [9.342, 9.6, 11.938], [1.216, 1.963, 13.624], [2.579, 4.791, 10.78], [2.352, 7.379, 5.495], [8.678, 5.124, 7.388], [4.03, 1.341, 10.344], [8.603, 3.494, 9.426], [1.629, 8.667, 6.216], [10.373, 1.524, 14.434], [0.562, 7.931, 12.62], [1.784, 9.272, 9.212], [6.666, 0.899, 13.699], [1.655, 8.47, 7.842], [7.398, 9.168, 8.304], [3.72, 8.333, 14.52], [6.764, 8.388, 11.097], [5.666, 7.273, 10.613], [3.836, 0.393, 6.073], [2.869, 3.189, 7.303], [3.229, 7.927, 13.007], [0.127, 3.354, 7.607], [1.918, 7.016, 12.701], [7.943, 5.652, 6.024], [7.91, 9.407, 5.204], [0.606, 8.679, 10.106], [6.96, 10.434, 7.384], [3.397, 9.304, 9.552], [5.672, 6.67, 7.668], [6.789, 10.482, 5.764], [5.194, 10.15, 5.523], [1.764, 0.476, 9.14], [2.403, 8.23, 15.505], [5.534, 3.272, 6.43], [0.36, 9.245, 11.616], [0.074, 8.82, 5.728], [6.182, 8.06, 8.364], [6.534, 6.389, 6.337], [7.602, 4.289, 5.152], [2.514, 9.981, 5.821], [3.943, 3.288, 6.074], [4.631, 9.694, 14.516], [9.007, 8.393, 5.93], [6.207, -0.32, 14.614], [3.984, 0.674, 7.679], [2.973, 6.073, 6.242], [8.116, 2.613, 7.055], [3.692, 1.853, 5.319], [1.997, 6.218, 11.292], [1.804, 4.23, 9.432], [9.042, 3.619, 7.903], [3.614, 4.779, 5.42], [7.008, 1.477, 5.119], [6.546, 5.056, 11.343], [8.846, 6.849, 5.377], [10.144, 2.412, 11.206], [9.063, 4.814, 11.657], [8.65, 8.45, 7.528], [5.913, 5.393, 8.636], [3.463, 0.418, 9.182], [7.508, 2.561, 11.676], [8.828, 3.264, 11.015], [5.559, 5.697, 10.236], [7.775, 5.674, 12.215], [0.19, 1.669, 16.052], [4.119, 5.05, 10.412], [7.038, 2.917, 5.889], [7.605, 9.23, 9.903], [1.665, 5.462, 6.993], [6.066, 9.557, 11.891], [0.44, 5.151, 23.608], [4.456, 0.076, 18.027], [2.972, 3.606, 19.535], [8.08, 6.893, 21.599], [5.36, -0.103, 21.794], [7.188, 8.909, 14.539], [8.124, 1.641, 23.553], [1.802, 3.905, 15.537], [0.435, 1.652, 23.613], [2.798, 5.988, 15.784], [2.948, 6.924, 19.468], [0.086, 5.068, 18.364], [3.23, 3.174, 14.082], [0.433, 8.654, 23.614], [6.832, 3.392, 23.181], [7.929, 6.924, 19.275], [9.116, 1.635, 19.971], [6.374, 0.201, 16.167], [6.916, 1.95, 18.399], [6.892, 5.001, 19.212], [8.08, 3.39, 21.595], [8.124, 8.638, 23.559], [5.359, 3.397, 21.791], [1.582, 6.903, 23.185], [0.11, -0.101, 21.797], [2.973, -0.199, 19.369], [2.83, 6.908, 21.598], [9.036, -0.136, 17.593], [1.799, 0.513, 17.93], [8.08, -0.111, 21.601], [5.359, 6.9, 21.793], [6.893, 6.878, 17.48], [5.238, 1.682, 17.125], [0.108, 6.902, 21.798], [4.244, 1.648, 22.08], [6.831, 6.893, 23.184], [4.185, 4.624, 15.028], [1.829, 8.471, 18.806], [1.58, -0.098, 23.188], [8.129, 5.137, 23.554], [9.495, 1.646, 22.082], [9.374, 8.672, 19.957], [5.683, 1.645, 23.608], [2.876, 8.654, 23.558], [9.118, 3.655, 17.672], [3.634, 1.689, 19.994], [8.052, 3.38, 19.479], [8.984, 8.796, 13.756], [1.939, 2.18, 16.82], [1.605, 5.424, 19.592], [0.963, 6.01, 16.721], [8.322, -0.266, 19.447], [2.831, 3.4, 21.595], [2.881, 5.152, 23.549], [2.878, 1.655, 23.556], [9.497, 5.146, 22.082], [4.121, 8.593, 19.905], [9.064, 2.554, 14.436], [6.925, 8.805, 19.167], [9.493, 8.649, 22.085], [6.829, -0.108, 23.185], [3.728, 6.418, 17.602], [5.687, 5.146, 23.605], [4.248, 5.149, 22.076], [9.337, 5.026, 19.976], [0.109, 3.397, 21.797], [4.133, 5.173, 19.974], [1.341, 3.304, 18.347], [1.585, 3.4, 23.183], [4.243, 8.649, 22.083], [5.682, 8.645, 23.611], [2.83, -0.094, 21.601], [4.052, 3.211, 17.82], [6.883, 3.096, 13.863], [1.484, -0.184, 11.901], [5.448, 8.57, 17.335], [10.118, 5.194, 14.832], [3.61, 1.82, 15.63], [0.297, 8.657, 17.072], [9.848, -0.037, 14.455], [7.813, 7.344, 12.024], [4.601, 7.166, 15.222], [9.501, 6.805, 18.081], [4.869, 2.617, 13.053], [8.482, 1.754, 16.673], [1.716, 5.962, 13.915], [7.701, 5.215, 13.764], [5.802, 1.17, 11.69], [6.551, 2.933, 15.979], [9.71, 7.432, 14.956], [5.755, 5.002, 17.114], [1.555, 1.795, 11.342]]}, "notes_on_the_results": {"known_limit": "Where our DFT code holds a lanthanide's 4f shell in the core, it uses pslibrary's PAW files with an added f projector. That projector was set by agreement with VASP, so a repeat in VASP isn't wholly independent. "}, "run_times": ["melt and quench of 2 cells with the learned potential PET-MAD, 64 runs (164 atoms): 2,121 to 5,505 s each on 4 vCPUs (AMD EPYC, Intel Xeon).", "r²SCAN relaxation in our DFT code, 128 runs (164 atoms): 119 to 1,366 s each on 16 vCPUs (AMD EPYC, Intel Xeon).", "HSE06 single point in our DFT code, 4 runs (164 atoms): 464 to 1,400 s each on 16 vCPUs (AMD EPYC, Intel Xeon)."]}